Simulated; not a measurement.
{"formula": "Ni2ZrSn", "space_group": "Fm-3m", "property": "relaxed structure and ground state", "method": {"name": "rev-vdW-DF2", "program": "VASP 6.6.1", "in_general": "The crystal is relaxed with density functional theory in VASP, a plane-wave PAW code, using rev-vdW-DF2, a nonlocal van der Waals functional, with spin. DFT starts from a learned potential's guess (PET-MAD or PET-OMat) where that lies near the starting structure, and from the starting structure too where the guess goes far. A few collinear magnetic orders are tried wherever a moment survives, and the relaxation keeps the starting symmetry unless such an order lowers it. All this is at 0 K, for perfectly ordered crystals, without zero-point energy, spin–orbit coupling or a Hubbard U. VASP gives the energies, forces and stresses, and our own optimiser moves the atoms and the cell, with the stress corrected for the finite cutoff."}, "values": {"volume_Å3_per_atom": 15.46, "density_g_per_cm3": 8.79, "formation_energy_eV_per_atom": -0.536, "band_gap_eV": 0.0, "magnetic_order": "none"}, "structure": {"cell": {"a": 6.277}, "sites": [["Ni", "8c", 0.25, 0.25, 0.25], ["Zr", "4a", 0, 0, 0], ["Sn", "4b", 0.5, 0.5, 0.5]], "relaxed_in": "rev-vdW-DF2", "starting_structure": "a measured one from the Crystallography Open Database", "before_relaxation": {"space_group": "Fm-3m", "cell": {"a": 6.276}, "sites": [["Ni", "8c", 0.25, 0.25, 0.25], ["Zr", "4a", 0, 0, 0], ["Sn", "4b", 0.5, 0.5, 0.5]]}}, "measured": ["Measured at an unlisted temperature: a = 6.276 Å (Journal of Magnetism and Magnetic Materials 30, 374, 1983; COD 1539558). The relaxed volume is 0.1% larger."], "notes_on_the_results": {"notes": ["Relaxed Ni₂ZrSn: space group Fm-3m, 4 atoms in the primitive cell, 15.46 Å³ per atom, 8.79 g/cm³", "Neighbours: Ni has 4 Sn at 2.72 Å, 4 Zr at 2.72 Å and 6 Ni at 3.14 Å. Zr has 8 Ni at 2.72 Å and 6 Sn at 3.14 Å. Sn has 8 Ni at 2.72 Å and 6 Zr at 3.14 Å.", "Formation energy: −0.536 eV per atom, from ferromagnetic fcc Ni (space group Fm-3m), hcp Zr (space group P6_3/mmc) and grey Sn (space group Fd-3m).", "Magnetism: no moments. No lower state came from starting with parallel spins.", "Band gap (rev-vdW-DF2): none, so it is a metal. The density of states at the Fermi level, averaged over about 0.1 eV, is 0.54 per eV per atom."]}, "run_times": {"this_calculation": ["VASP, rev-vdW-DF2 single point, 4 runs (4 atoms, light settings): from 25 s (4×4×4 k-mesh, spin-polarised) to 48 s (7×7×7 k-mesh, spin-polarised) on 16 vCPUs, summing to 2.4 min.", "The learned potential PET-OMat, finite-difference Hessian to precondition DFT's relaxation, 2 runs (4 atoms): 9 to 11 s each on 4 vCPUs (Intel Xeon).", "VASP, rev-vdW-DF2 relaxation, 2 runs (4 atoms): 73 s (7×7×7 k-mesh, 3 steps) and 2.3 min (12×12×12 k-mesh, 4 steps) on 16 vCPUs.", "VASP, rev-vdW-DF2 single point with band energies (4 atoms, 9×9×9 k-mesh, bands at 72 k-points): 72 s on 16 vCPUs (AMD EPYC).", "Together these used 1.9 vCPU-hours."]}}